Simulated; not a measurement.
{"formula": "Zn2MnAl3S8", "space_group": "R-3m", "property": "orbital make-up of the electronic states", "method": {"name": "r²SCAN, with Löwdin's projections of the states", "program": "our DFT code", "known_error": "In our tests on 61 crystals, our DFT code and VASP agreed within 0.05 eV on a centre and 1 point on a share nine times in ten, but another choice of orbitals often changes a share by 10 to 60% of itself, and typically moves a centre by 0.1 eV, or by 0.3 for an early metal's d and 0.7 for a metal's p."}, "notes": ["Our DFT code projects the states on free atoms' orbitals, made orthogonal by Löwdin's method, and our own script averages over energy, so counts and shares are approximate.", "A shell's centre is the mean energy of the middle 80% of its filled states, over all its element's atoms, and its marks are the means around their 10% and 90% points. Its count includes its share of the bonds, so a formally empty shell has one too.", "In our tests against measurement (in arXiv:1505.05245 and arXiv:2007.11150), r²SCAN put the d states of Zn and Cd 1.6 to 3.2 eV too high.", "Energies are from the Fermi level, and states are counted down to −12 eV, or −17 for Zn 3d, Al 3p and S 3p. A shell may have gaps between its marks, so its centre is a mean and needn't be a level. Weight in a distant band can pull a mark far out, and the centre too.", "Densities of states are of both spins, and are converged to about 5%, except beside narrow peaks and in dips. Those at the Fermi level are averaged over about 0.1 eV, so beside a steep edge they take in its tail.", "The rest of the states lies in shells that aren't named, such as most elements' outer s, or in no orbital, as between the atoms. Most metals' empty p shells aren't projected on, so their neighbours' counts and shares take in part of that weight.", "The remaining notes are on the crystal's structure and ground state.", "Without a U, r²SCAN can turn an insulating sulfide or selenide with moments into a metal, as r²SCAN did GaV₄S₈ in our tests, though most such metals had no gap in HSE06 either.", "r²SCAN can give a metal moments that are too large, or that the real one lacks, and can choose the wrong order."], "caution": "The crystal's structure or ground state is in some doubt; see the notes after the results.", "values": {"filled_shells": {"Zn 3d": {"electrons_per_atom": 10.0, "centre_eV": -7.38, "lower_mark_eV": -7.7, "upper_mark_eV": -6.4}, "Mn 3d": {"electrons_per_atom": 5.2, "centre_eV": -3.72, "lower_mark_eV": -5.2, "upper_mark_eV": -1.8}, "Al 3p": {"electrons_per_atom": 1.7, "centre_eV": null, "lower_mark_eV": null, "upper_mark_eV": -2.8}, "S 3p": {"electrons_per_atom": 4.9, "centre_eV": -3.67, "lower_mark_eV": -6.6, "upper_mark_eV": -1.8}}, "states_at_the_fermi_level_per_eV_per_atom": 0.16, "mean_states_per_eV_per_atom_in_ranges_from_the_fermi_level": {"−1.5 to 0 eV": 0.1, "−0.3 to 0 eV": 0.1, "0 to 0.3 eV": 0.21, "0 to 1.5 eV": 0.11}, "shares_at_the_fermi_level_percent": {"S 3p": 64, "Mn 3d": 30, "Al 3p": 1, "Zn 3d": 1, "the rest": 5}, "states_at_the_fermi_level_per_eV_per_atom_of_its_element": {"Zn 3d": 0.006, "Mn 3d": 0.67, "Al 3p": 0.005, "S 3p": 0.18}}, "structure": {"cell": {"a": 7.101, "c": 17.364}, "sites": [["Zn", "6c", 0, 0, 0.3755], ["Mn", "3a", 0, 0, 0], ["Al", "9d", 0.5, 0, 0.5], ["S", "6c", 0, 0, 0.241], ["S", "18h", 0.1554, 0.8446, 0.0879]], "relaxed_in": "r²SCAN", "starting_structure": "a calculated one, made by putting other elements into a structure from the Materials Project or the Crystallography Open Database and relaxing it with the learned potential PET-OMat"}, "ground_state": {"method": "r²SCAN", "program": "our DFT code", "energy_above_hull_meV_per_atom": 13, "magnetic_order": "ferromagnetic"}, "notes_on_the_results": {"notes": ["Part of Al 3p lies far down, among the s bands, which pull its lower mark down to −14.2 eV, and can pull its centre too, which comes out at −8.15 eV, so neither is given as a value.", "Within 1.5 eV of the Fermi level the density of states, per eV and atom and averaged over about 0.1 eV, is highest (0.43) at the lower end of that range. Unaveraged, it is under 0.002, as in a gap or a very light band, from about +0.42 to +0.82 eV.", "The remaining notes are on the crystal's structure and ground state.", "The Mn ions lie on a symmetry axis and, by a rough count from the net moment, may have their d level partly filled. Uniform strains that split it led to no clearly lower state, but no run started from a Jahn–Teller distortion that alternates from ion to ion. So r²SCAN could have missed a gap that needs such a distortion, or an order of the orbitals or charges.", "The ground state's Fermi level lies about 0.4 eV below a gap of about 0.4 eV, with 1 hole between them for every 14 atoms."]}, "run_times": {"this_property": ["Our DFT code, r²SCAN single point with density of states (14 atoms, 6×6×6 k-mesh, 12×12×12 k-mesh for the density of states, spin-polarised): 43 s on 16 vCPUs (AMD EPYC)."]}}